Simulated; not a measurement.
{"formula": "V2W3", "space_group": "P-1", "property": "electric field gradients and quadrupole couplings", "method": {"name": "r²SCAN", "program": "dft", "known_error": "In our tests on 74 crystals, 83 quadrupole couplings of various elements lay typically 10% from the measured ones, and within 25% four times in five, though small ones can be far off."}, "notes": ["The gradients are for atoms at rest. Vzz is the tensor's principal value of largest size. A coupling is the size of eQVzz/h, for the isotope's tabulated quadrupole moment Q (Stone, IAEA, INDC(NDS)-0833, 2021). A site's number counts its element's sites in the structure's order.", "Spin–orbit coupling is left out, which can move the gradients at and beside W. In our tests it moved some heavy elements' by next to nothing, and Bi's in Bi₂Se₃ by over half.", "We haven't compared a gradient at W1, W2 and W3 with measurement, so the known error doesn't cover it."], "caution": "Some of these results are doubtful; see the notes after them.", "structure": {"cell": {"a": 5.12, "b": 5.127, "c": 6.74, "alpha": 69.81, "beta": 78.31, "gamma": 63.36}, "sites": [["V", "2i", 0.0492, 0.252, 0.3978], ["V", "2i", 0.2483, 0.2508, 0.001], ["W", "2i", 0.1482, 0.75, 0.2015], ["W", "2i", 0.3486, 0.7492, 0.8006], ["W", "2i", 0.4494, 0.2477, 0.603]], "relaxed_in": "r²SCAN", "starting_structure": "a calculated one from the Alexandria database"}, "values": {"sites": {"V1": {"Vzz_1e21_V_per_m2": 0.64, "asymmetry": 0.7, "Vzz_axis": "at 36° to its shortest bond (to W)", "isotope": "51V", "quadrupole_coupling_size_MHz": 0.811, "highest_NQR_line_MHz": 0.165}, "V2": {"Vzz_1e21_V_per_m2": 0.76, "asymmetry": 0.42, "Vzz_axis": "at 51° to its shortest bond (to V)", "isotope": "51V", "quadrupole_coupling_size_MHz": 0.962, "highest_NQR_line_MHz": 0.202}, "W1": {"Vzz_1e21_V_per_m2": -4.02, "asymmetry": 0.97}, "W2": {"Vzz_1e21_V_per_m2": 5.44, "asymmetry": 0.85}, "W3": {"Vzz_1e21_V_per_m2": -3.9, "asymmetry": 0.77}}}, "ground_state": {"method": "r²SCAN", "program": "dft", "energy_above_hull_meV_per_atom": 5, "magnetic_order": "none"}, "notes_on_the_results": {"notes": ["By Löwdin's projections, V1's d orbitals hold 3.94 electrons, and dxy + dx²−y² − (dxz + dyz)/2 − dz² is 0.00, with z along the axis of Vzz; V2's d orbitals hold 3.94 electrons, and dxy + dx²−y² − (dxz + dyz)/2 − dz² is −0.01, with z along the axis of Vzz. These counts move charge from anions to cations, so they compare only between sites with like neighbours, and to about 0.03 electron. A positive imbalance makes Vzz more positive, but uneven p orbitals, which aren't counted, often outweigh it.", "At W1, W2 and W3, a coarser mesh of k-points may change the gradient by up to a quarter, or by 0.04 × 10²¹ V/m² where it is small.", "Where the asymmetry is near 1, Vzz's sign and axis say little."]}, "run_times": {"this_property": ["r²SCAN single point with electric field gradients, 2 runs (10 atoms): 26 s (1,404 k-points) and 72 s (2,816 k-points) on 16 vCPUs (AMD EPYC).", "r²SCAN single point (10 atoms, 630 k-points): 27 s on 16 vCPUs (AMD EPYC).", "Together these used 33 vCPU-minutes."]}}